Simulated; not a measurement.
{"formula": "ThP2", "space_group": "Pnma", "property": "relaxed structure and formation energy", "method": {"name": "r²SCAN", "program": "our DFT code", "known_error": "On compounds other than oxides and halides in our tests, it missed measured formation enthalpies by 0.06 eV per atom and volumes by 1.6% on average. Its competing phases and elements may have used any of our builds. Put on one zero, their energies agreed within 0.13 meV per atom in nine of ten, but about one magnetic run in fifty ended in another state."}, "notes": ["A learned potential took the relaxation's first steps, and DFT finished it. No distortion of lower symmetry was looked for, except any that an order of spins or orbitals brings, so the crystal may be unstable against one.", "The values with spin–orbit coupling rest on a further run, with no atom moved. All the others leave it out. In our tests on ThN and ThTe, the coupling raised the formation energy by 0.01 eV per atom in our DFT code, but by 0.06 and 0.03 in VASP.", "The hull is built from a list of measured and predicted phases of these elements, in the same method. Most of those were relaxed by a learned potential and then loosely by DFT, which in a few left the potential's cell as it was.", "In our tests the cohesive energies of Th to Cm missed by up to 1 eV per atom.", "The states at the Fermi level are averaged over about 0.1 eV.", "A label such as P1 counts that element's sites, in the structure's order.", "The formation energy is relative to fcc Th and black P (measured enthalpies usually start from red P or else from white P, which lies higher).", "A real form can lie above another if it is made at high pressure or temperature. DFT can also misrank two forms, as r²SCAN puts rutile above anatase, and hcp Co above bcc.", "Thorium has no stable isotope, so this crystal is radioactive."], "values": {"formation_energy_eV_per_atom": -1.238, "energy_above_hull_meV_per_atom": 29, "cohesive_energy_eV_per_atom": 5.48, "band_gap_eV": 0.0, "states_at_fermi_level_per_eV_per_atom": 0.11, "unenhanced_sommerfeld_coefficient_mJ_per_K2_per_mol_of_atoms": 0.25, "density_g_per_cm3": 7.39, "volume_Å3_per_atom": 22.01, "magnetic_order": "none", "formation_energy_with_spin_orbit_eV_per_atom": -1.239, "band_gap_with_spin_orbit_eV": 0.0, "states_at_fermi_level_with_spin_orbit_per_eV_per_atom": 0.11, "dimensions_of_bonding": 3, "is_polar": false, "nearest_neighbours_Å": {"P–P": 2.39, "Th–P": 2.93}, "neighbours": {"Th": "9 P at 2.93 to 3.08 Å", "P1": "2 P at 2.39 Å (108° apart) and 4 Th (1 at 2.97, 1 at 3.02 and 2 at 3.08 Å)", "P2": "5 Th (2 at 2.93, 2 at 2.97 and 1 at 3.04 Å)"}, "shortest_distances_of_other_pairs_Å": {"Th–Th": 3.87}, "lowest_mixture_of_other_formulas": [{"formula": "Th3P4", "space_group": "I-43d", "share_of_atoms": 0.778, "formation_energy_eV_per_atom": -1.63, "structure_is_from": "the Materials Project"}, {"formula": "P", "share_of_atoms": 0.222}], "energy_above_that_mixture_meV_per_atom": 29}, "structure": {"cell": {"a": 7.246, "b": 3.868, "c": 9.422}, "sites": [["Th", "4c", 0.2007, 0.25, 0.1533], ["P", "4c", 0.0825, 0.25, 0.4612], ["P", "4c", 0.1035, 0.25, 0.8396]], "relaxed_in": "r²SCAN", "before_relaxation": {"source": "a calculated one from the Materials Project", "space_group": "Pnma", "cell": {"a": 7.246, "b": 3.865, "c": 9.427}, "sites": [["Th", "4c", 0.2003, 0.25, 0.1533], ["P", "4c", 0.082, 0.25, 0.4612], ["P", "4c", 0.1041, 0.25, 0.8397]]}}, "notes_on_the_results": {"notes": ["Through its 9 P, Th shares faces with 4 Th, edges with 8 Th, and corners with 4 Th.", "Another structure of this formula, one built by analogy with a form of UP₂, in space group I4mm, lies 16 meV per atom below the crystal. That structure has a formation energy of −1.255 eV per atom and 22.5 Å³ per atom, and is listed with 12 atoms in its primitive cell. On its own mesh of k-points, that structure's gap is zero in r²SCAN.", "The relaxed crystal is itself among the listed phases, one from the Materials Project, and the Materials Project or the COD lists a sample in its space group.", "No lower state came from starting with parallel spins.", "It has no gap, as the valence and conduction bands overlap, by at least 0.23 eV.", "With spin–orbit coupling it has no gap, as the valence and conduction bands overlap by at least 0.22 eV. Without it there is none, as they overlap by at least 0.23 eV. The two overlaps come from different k-points, so a change in them needn't all be the coupling's."]}, "run_times": {"relaxation_and_ground_state": ["Our DFT code, r²SCAN single point, 4 runs (12 atoms): from 12 s (120 k-points, light settings) to 18 s (120 k-points, spin-polarised, light settings) on 4 vCPUs (AMD EPYC), summing to 61 s.", "Our DFT code, r²SCAN single point (12 atoms, 360 k-points): 8 s on 16 vCPUs (AMD EPYC).", "Our DFT code, r²SCAN relaxation (12 atoms, 144 k-points, 6 steps): 12 s on 16 vCPUs (AMD EPYC).", "Our DFT code, r²SCAN single point with band energies, 2 runs (12 atoms, 168 k-points): 12 s (bands at 177 k-points) and 20 s (bands at 482 k-points) on 16 vCPUs (AMD EPYC).", "Our DFT code, r²SCAN single point with band energies, 2 runs (12 atoms, 168 k-points): 19 s (bands at 34 k-points) and 20 s (bands at 30 k-points) on 4 vCPUs (AMD EPYC).", "Our DFT code, r²SCAN single point with density of states (12 atoms, 72 k-points, 576-point k-mesh for the density of states): 8 s on 16 vCPUs (AMD EPYC).", "Our DFT code, r²SCAN+SOC single point with density of states (12 atoms, 72 k-points, 576-point k-mesh for the density of states): 29 s on 16 vCPUs (AMD EPYC).", "Our DFT code, r²SCAN+SOC single point with band energies (12 atoms, 72 k-points, bands at 15 k-points): 17 s on 16 vCPUs (AMD EPYC).", "Together these used 35 vCPU-minutes."]}}